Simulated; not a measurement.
{"formula": "RhAl", "space_group": "Pm-3m", "property": "phonon spectrum", "method": {"name": "harmonic phonons by finite displacements in r²SCAN", "program": "The DFT code for the forces and phonopy 4.13 for the interpolation, with our own scripts for the force constants and sums", "known_error": "In our tests on crystals that r²SCAN makes metals without moments, the entropy at 298 K was typically 2% from the measured one and at worst 13% too low (13 crystals), the highest optical frequency at Γ, without any longitudinal shift, typically 4% and at worst 14% (14), and the zone's boundary wasn't tested."}, "notes": ["The force constants are from frozen waves at 10 distinct wavevectors, on a superlattice that is at least 11 Å across.", "The electrons are smeared by 0.15 eV, which weakens any anomaly that comes from the Fermi surface.", "The sums over the modes are given whether or not the crystal survives to each temperature, and leave out anharmonicity, thermal expansion and the electrons' part.", "The k-points can move a metal's low modes far: in our tests a denser mesh raised one by half in one metal, and made a large imaginary one real in another.", "An instability that the Fermi surface causes between the calculated wavevectors could be missed, as could a weak one to a uniform strain.", "The Debye temperature is that of a Debye spectrum with the same mean frequency, and can lie far from the usual one, which rests on the sound waves.", "The dispersion's lines are in the reciprocal axes of the conventional cell, and run from Γ up to the wave that doubles the primitive cell. A point with * is interpolated, which is least sure for the lowest branches, and can make a real mode imaginary."], "values": {"has_imaginary_modes": false, "highest_frequency_cm-1": 411, "optical_frequencies_at_gamma_cm-1": [290, 290, 290], "frequencies_at_zone_boundary_cm-1": {"X": [140, 140, 224, 283, 283, 411], "M": [153, 172, 172, 261, 339, 339], "R": [205, 205, 205, 334, 334, 334]}, "dispersion_cm-1": {"(ζ, 0, 0)": {"ζ = 0": [0, 0, 0, 290, 290, 290], "ζ = 1/8*": [53, 53, 92, 288, 288, 315], "ζ = 1/4": [98, 98, 164, 286, 286, 364], "ζ = 3/8*": [129, 129, 209, 284, 284, 399], "ζ = 1/2": [140, 140, 224, 283, 283, 411]}, "(ζ, ζ, 0)": {"ζ = 0": [0, 0, 0, 290, 290, 290], "ζ = 1/8*": [72, 78, 119, 287, 300, 320], "ζ = 1/4": [121, 129, 187, 279, 315, 349], "ζ = 3/8*": [146, 159, 192, 267, 329, 342], "ζ = 1/2": [153, 172, 172, 261, 339, 339]}, "(ζ, ζ, ζ)": {"ζ = 0": [0, 0, 0, 290, 290, 290], "ζ = 1/8*": [91, 91, 136, 299, 299, 322], "ζ = 1/4": [154, 154, 191, 311, 311, 327], "ζ = 3/8*": [191, 191, 191, 325, 326, 326], "ζ = 1/2": [205, 205, 205, 334, 334, 334]}}, "density_of_states": {"bin_width_cm-1": 25, "percent_of_modes": [0, 0, 1, 2, 4, 11, 13, 17, 2, 0, 2, 15, 12, 14, 4, 2, 0]}, "mean_frequency_cm-1": 239, "mean_frequency_by_element_cm-1": {"Rh": 174, "Al": 304}, "debye_temperature_of_the_mean_frequency_K": 458, "widest_gap_cm-1": 37, "branch_groups": [{"branches": 3, "range_cm-1": [0, 224], "kinetic_energy_percent": {"Rh": 92}}, {"branches": 3, "range_cm-1": [261, 411], "kinetic_energy_percent": {"Al": 92}}], "zero_point_energy_meV_per_atom": 44.4, "vibrational_free_energy_meV_per_atom": {"50 K": 44, "100 K": 43, "200 K": 31, "298 K": 10, "600 K": -95, "1000 K": -293}, "vibrational_entropy_J_per_K_mol_atoms": {"50 K": 1.0, "100 K": 5.6, "200 K": 16.3, "298 K": 24.7, "600 K": 41.0, "1000 K": 53.5}, "isochoric_heat_capacity_J_per_K_mol_atoms": {"50 K": 3.1, "100 K": 11.0, "200 K": 19.4, "298 K": 22.1, "600 K": 24.2, "1000 K": 24.7}, "isochoric_specific_heat_at_298_K_J_per_g_K": 0.341, "mean_on_site_force_constant_N_per_m": {"Rh": 200, "Al": 152}, "rms_displacement_along_one_axis_at_298_K_Å": {"Rh": 0.057, "Al": 0.065}, "rms_displacement_along_one_axis_at_0_K_Å": {"Rh": 0.032, "Al": 0.047}}, "structure": {"cell": {"a": 2.978}, "sites": [["Rh", "1a", 0, 0, 0], ["Al", "1b", 0.5, 0.5, 0.5]], "relaxed_in": "r²SCAN", "starting_structure": "a calculated one from the Materials Project"}, "ground_state": {"method": "r²SCAN", "program": "dft", "energy_above_hull_meV_per_atom": 0, "magnetic_order": "none"}, "notes_on_the_results": {"notes": ["The zone's boundary is listed only where a wave doubles the cell. The softest mode there has 100% of its kinetic energy on Rh, and moves the atoms mostly across the wavevector. Rh moves furthest."]}, "run_times": {"this_property": ["r²SCAN single point (2 atoms, 8,192 k-points): 5 s on 4 vCPUs (AMD EPYC).", "r²SCAN single point, 11 runs: from 11 s (2 atoms, 8,192 k-points) to 46 s (8 atoms, 2,048 k-points) on 16 vCPUs (AMD EPYC), summing to 5.4 min.", "phonopy, phonon spectrum and thermal properties from given force constants (2 atoms): 2 s on 4 vCPUs (AMD EPYC).", "phonopy, phonon density of states from given force constants (2 atoms): 2 s on 4 vCPUs (AMD EPYC).", "phonopy, phonon dispersion from given force constants (2 atoms): 2 s on 4 vCPUs (AMD EPYC).", "Together these used 87 vCPU-minutes."]}}